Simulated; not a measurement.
{"formula": "K2Pb3(CO3)3F2", "space_group": "P6_3/mmc", "property": "band gap under pressure", "method": {"name": "r²SCAN+rVV10, from cells of slightly less and more volume with the shape and atoms relaxed, at 0 K", "program": "dft", "known_error": "In our tests of r²SCAN on nine mostly stiff crystals without moments, the gap's dE/d ln V was on average 1.0 eV from the measured one and its dE/dP 7 meV per GPa, though a soft crystal's error per GPa can be many times that."}, "notes": ["Its molecules, chains or layers are only weakly bound to one another, so the modulus, and any slope per GPa, is rough.", "The slopes leave out spin–orbit coupling, which can change them.", "The remaining notes are on the crystal's structure and ground state.", "The gap in r²SCAN+rVV10 is typically 20 to 30% too narrow, by our tests.", "With spin–orbit coupling a gap in r²SCAN+rVV10 is usually too narrow, so it needn't be nearer the real one than the gap without."], "caution": "Some of these results are doubtful; see the notes after them.", "values": {"gap_slope_with_pressure_meV_per_GPa": 0.8, "gap_slope_with_log_volume_eV": -0.04, "least_direct_gap_slope_with_log_volume_eV": -5.0, "hydrostatic_bulk_modulus_GPa": 53.9}, "structure": {"cell": {"a": 5.272, "c": 23.001}, "sites": [["K", "4f", "1/3", "2/3", 0.6533], ["Pb", "2c", "1/3", "2/3", 0.25], ["Pb", "4f", "1/3", "2/3", 0.0463], ["C", "2b", 0, 0, 0.25], ["C", "4e", 0, 0, 0.0649], ["O", "6h", 0.8589, 0.7178, 0.25], ["O", "12k", 0.1411, 0.2822, 0.5646], ["F", "4f", "1/3", "2/3", 0.1451]], "relaxed_in": "r²SCAN+rVV10", "starting_structure": "a measured one from the Crystallography Open Database"}, "ground_state": {"method": "r²SCAN+rVV10", "program": "dft", "energy_above_hull_meV_per_atom": 2, "band_gap_eV": 3.88, "band_gap_with_spin_orbit_eV": 3.54, "magnetic_order": "none"}, "notes_on_the_results": {"notes": ["With 2% less and more volume (steps of 0.02 in ln V), and the shape and atoms relaxed, the pressure changes by +1.14 and −1.01 GPa, which is a bulk modulus of 53.9 GPa. Each 1% of volume changes a by 0.24% and c by 0.52%.", "The r²SCAN+rVV10 gap changes by −1 meV when squeezed and by −2 meV when stretched, so dE/d ln V is −0.04 eV and dE/dP is 0.8 meV per GPa. The two sides differ, so that slope is rough.", "The least direct gap changes by +101 meV when squeezed and by −99 meV when stretched, so its dE/d ln V is −5.00 eV and its dE/dP is 92.8 meV per GPa.", "A slope of under 1 eV in the volume is within the method's error, so even its sign is unsure.", "The remaining notes are on the crystal's structure and ground state.", "The ground state's band edges weren't searched for again with spin–orbit coupling, so its gap with that may be too wide."]}, "run_times": {"this_property": ["r²SCAN+rVV10 relaxation in a fixed cell, 5 runs (38 atoms, 98 k-points): from 13 s (1 step) to 66 s (5 steps) on 16 vCPUs (Intel Xeon), summing to 3.5 min.", "r²SCAN+rVV10 single point with band energies, 3 runs (38 atoms, 25 k-points, bands at 16 k-points): 7 to 12 s each on 16 vCPUs, summing to 27 s.", "Together these used 63 vCPU-minutes."]}}